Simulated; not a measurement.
{"formula": "FeTa3(PO4)6", "space_group": "R3", "property": "surface energy and band edges", "of": {"face": "(0 1 -1 2)", "terminations": ["2 O, with O at 1.13 Å beneath it as cut", "O, with O at 0.12 Å and P2O4 at 1.34 Å beneath it as cut"]}, "method": {"name": "r²SCAN+U (U = 2.5 eV on Fe) on a slab", "program": "dft"}, "notes": ["The cut parts a slightly buckled plane of atoms, and a face that ends in the whole plane can have very different values.", "The cut breaks 3.9 Ta–O (1.94 to 1.95 Å) and 1.3 Fe–O (1.98 Å) bonds per nm², for the two new faces together.", "The slab's two sides differ, so its energy and stress are their means, and any pair of numbers is in the order of the terminations.", "With a U, the d or f electrons at a face may have several states, and no other was sought.", "The slab is bare and stoichiometric. A learned potential (PET-OMat) chose its cut.", "The values leave out spin–orbit coupling.", "The remaining notes are on the crystal's structure and ground state.", "In our tests on oxides, the gap in r²SCAN with a U missed measured ones by 0.5 eV on average, and was about as often too wide as too narrow.", "r²SCAN+U can choose the wrong magnetic order, or give one to a crystal that really has none."], "caution": "Some of these results are doubtful; see the notes after them.", "structure": {"cell": {"a": 8.631, "c": 22.273}, "sites": [["Fe", "3a", 0, 0, 0.001], ["Ta", "3a", 0, 0, 0.2174], ["Ta", "3a", 0, 0, 0.5004], ["Ta", "3a", 0, 0, 0.7157], ["P", "9b", 0.0029, 0.2803, 0.1065], ["P", "9b", 0.0039, 0.717, 0.6092], ["O", "9b", 0.0119, 0.8229, 0.5525], ["O", "9b", 0.0169, 0.824, 0.2669], ["O", "9b", 0.0473, 0.2086, 0.7636], ["O", "9b", 0.0537, 0.21, 0.0534], ["O", "9b", 0.1512, 0.4749, 0.1185], ["O", "9b", 0.1756, 0.7179, 0.6171], ["O", "9b", 0.1614, 0.4717, 0.8309], ["O", "9b", 0.1753, 0.711, 0.3296]], "relaxed_in": "r²SCAN+U (U = 2.5 eV on Fe)", "starting_structure": "a guess, made by putting other elements into another crystal's structure, and relaxing or resizing it with learned potentials", "slab": {"atoms": 102, "thickness_A": 18.6, "surface_cell": {"a": 8.63, "b": 8.94, "gamma": 90.0}}}, "values": {"mean_surface_energy_J_per_m2": null, "ionisation_energy_eV": null, "electron_affinity_eV": null}, "ground_state": {"method": "r²SCAN+U", "program": "dft", "energy_above_hull_meV_per_atom": 0, "magnetic_order": "ferromagnetic", "kind_of_order_is_decided_in_this_method": false}, "notes_on_the_results": {"notes": ["As cut, the slab has an electric field inside, from a polar cut or from charge that passes between its sides, and it wasn't relaxed. Another termination of this face needn't have one. Such a field tilts a slab's levels, and makes its energy depend on its thickness. So its figures are unreliable, and none is given as a value.", "The remaining notes are on the crystal's structure and ground state.", "The magnetic order is undecided, since the lowest states are too close to rank with confidence. The spins lie 8.6 Å or more apart and hardly couple, so they would be paramagnetic at all but the lowest temperatures."], "on_the_method": {"known_error": "None applies, since it gives no value."}}, "run_times": {"this_property": ["The learned potential PET-OMat, first guess at the structure, which DFT may not use (34 atoms): 11 s on 4 vCPUs (Intel Xeon).", "The learned potential PET-OMat, screening and relaxations of candidate slabs, 7 runs: from 8 s (at most 96 atoms) to 16 min (at most 200 atoms, 11 faces) on 16 vCPUs (AMD EPYC), summing to 33 min.", "r²SCAN+U single point, 26 runs (spin-polarised): from 37 s (34 atoms, 36 k-points) to 44 min (102 atoms, 49 k-points, cell with vacuum) on 16 vCPUs (Intel Xeon), summing to 5.8 h.", "r²SCAN+U single point, 4 runs (170 atoms, 35 k-points, spin-polarised, cell with vacuum): 32 to 55 min each on 32 vCPUs (Intel Xeon), summing to 2.7 h.", "r²SCAN+U relaxation in a fixed cell, 7 runs (spin-polarised, cell with vacuum): from 3.7 min (68 atoms, 4 k-points, 11 steps) to 28 min (102 atoms, 25 k-points, 8 steps) on 16 vCPUs (Intel Xeon), summing to 1.8 h.", "r²SCAN+U relaxation in a fixed cell (170 atoms, 15 k-points, spin-polarised, cell with vacuum, 8 steps): 27 min on 32 vCPUs (Intel Xeon).", "r²SCAN+U single point with band energies, 2 runs (spin-polarised, cell with vacuum): 31 min (170 atoms, 12 k-points, bands at 17 k-points) and 32 min (102 atoms, 49 k-points, bands at 20 k-points) on 16 vCPUs (Intel Xeon).", "r²SCAN+U single point with band energies (34 atoms, 16 k-points, bands at 1 k-point, spin-polarised): 39 s on 4 vCPUs (Intel Xeon).", "r²SCAN+U single point with band energies (170 atoms, 35 k-points, bands at 17 k-points, spin-polarised, cell with vacuum): 42 min on 32 vCPUs (Intel Xeon).", "HSE06 single point with band energies (34 atoms, 16 k-points, bands at 3 k-points, spin-polarised): 3.8 min on 16 vCPUs (Intel Xeon).", "HSE06 single point, 2 runs (spin-polarised, cell with vacuum): 13 min (102 atoms, 4 k-points) and 18 min (68 atoms, 9 k-points) on 16 vCPUs (Intel Xeon).", "HSE06 single point (102 atoms, 6 k-points, spin-polarised, cell with vacuum): 19 min on 32 vCPUs (Intel Xeon).", "Together these used 290 vCPU-hours.", "These runs were for 6 cuts of its faces together."]}}